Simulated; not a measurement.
{"material": "amorphous Si₆₂N₃₈ at 2.332 g/cm³", "nominal_atomic_percent": {"N": 38.0, "Si": 62.0}, "how_its_cells_were_made": "Learned potentials (NEPs) cooled 6 melts of about 100 atoms (starting temperature 3200 to 3700 K) at 5.7 to 23 K/ps, at the stated density. Of several coolings of each, the amorphous one of lowest energy was annealed by the learned potential PET-MAD. The amorphous ones were 6 from NEP89. VASP, in r²SCAN+rVV10 without spin, then relaxed each glass's atoms at 0 K. Springs hindered gas molecules from forming while it was hot. The density is an input. So fast a quench leaves far more dangling bonds than a real film has, and the composition may really crystallise or unmix.", "cells": 6, "density": {"method": "It's an input.", "g_per_cm3": 2.33}, "pressure": {"method": "The static pressure at that density, in r²SCAN+rVV10 by our DFT code.", "known_error": "It was within 1.5 GPa of VASP's in 19 films. It depends on the quench, and isn't a prediction of a deposited film's stress.", "gpa": -5.7}, "thermal_conductivity": {"method": "Calculated by the harmonic theory of Allen and Feldman, in r²SCAN+rVV10 without spin, by our plane-wave PAW DFT code. That relaxed each cell's atoms again at its volume, to 0.003 eV/Å, and found its force constants by perturbation theory, at 500 eV and the k-point (¼, ¼, ¼). They were interpolated to 4×4×4 wavevectors, with the long-ranged forces of the Born charges. Those forces are left out in cells 1, 2, 4, 5 and 6, and the levels there are smeared by 0.05 eV. A mode's diffusivity sums its couplings to the others by the heat flux, and we gave that sum's delta function a Gaussian's standard deviation of 1.4 meV, which is four spacings of the lower half of the modes. The modes have Bose–Einstein statistics, and the structure is frozen at every temperature. Anharmonicity, the long free paths of sound waves, any electrons' heat and a film's interfaces are left out.", "known_error": "It failed its check, and can read far too low. For 17 films of silicon nitride, silicon and carbon at room temperature, it gave a median 0.7 of the measured value, and 0.4 to 1.0 for eight in ten. It told them apart no better than one constant does. Hydrogenated silicon came out at a third of the measured value, and a bulk diamond-like carbon at under a tenth. Three carbon films read 0.8 to 1.5 at room temperature, and 0.4 to 0.9 at 100 K.", "numerical_tests": "In tests on ten networks' cells, more k-points moved the value at 300 K by 1% or less, and the Born charges' forces by up to 3%. Twice the atoms raised silicon's by 11%. VASP's force constants, with our own sum, agreed within about 1% in one cell.", "cautions": ["Some of these results are doubtful; see the notes after them."], "at_300_k_w_per_m_k": 0.862, "its_standard_error_over_the_cells": 0.02, "by_cell_at_300_k_w_per_m_k": {"1": 0.897, "2": 0.847, "3": 0.88, "4": 0.84, "5": 0.773, "6": 0.937}, "thermal_diffusivity_at_300_k_mm2_per_s": 0.51, "by_temperature_w_per_m_k": {"100 K": 0.406, "150 K": 0.594, "200 K": 0.72, "250 K": 0.804, "300 K": 0.862, "400 K": 0.934, "500 K": 0.973, "600 K": 0.997}, "notes_on_the_results": {"cautions": ["In every cell, halving or doubling the Gaussian changes the value at 100 K by 13 to 19%.", "Cell 6: Its response to a field was very uneven, or off by over 10% by the program's estimate, so it was run again without the field."]}}, "minimum_thermal_conductivity": {"method": "Cahill and Pohl's formula, for comparison, with the speeds of sound from Voigt's averages of VASP's r²SCAN+rVV10 elastic constants. For those a learned potential proposed how the ions follow a strain.", "known_error": "For 17 films, the value at 300 K was a median 0.75 of the measured one, and 0.55 to 1.5 for eight in ten. It told them apart no better than one constant does.", "longitudinal_and_transverse_speeds_km_per_s": [8.49, 5.17], "at_300_k_w_per_m_k": 1.3, "at_high_temperature_w_per_m_k": 1.6}, "thermodynamics": {"method": "Our harmonic sums over the same r²SCAN+rVV10 modes of our DFT code, at constant volume.", "known_error": "They weren't checked against measurements. They leave out anharmonicity, expansion, the glass transition and the configurational entropy.", "heat_capacity_j_per_g_k": {"100 K": 0.221, "150 K": 0.388, "200 K": 0.527, "250 K": 0.638, "300 K": 0.725, "400 K": 0.845, "500 K": 0.919, "600 K": 0.966}, "vibrational_entropy_at_300_k_j_per_k_and_mole_of_atoms": 14.0, "zero_point_energy_mev_per_atom": 88.2}, "vibrations": {"method": "Our sums over the same harmonic r²SCAN+rVV10 modes and Allen–Feldman diffusivities of our DFT code, with the cells pooled. A participation ratio is 1 where all atoms share a mode's energy equally.", "known_error": "They weren't checked against measurements. In four cells of various glasses, VASP's wavenumbers agreed within about 5 cm⁻¹ (root mean square). So small a cell describes the lowest band poorly, and overstates a localised mode's participation ratio.", "columns": ["per cent of the modes", "their mean diffusivity in mm²/s", "per cent of the conductivity at 300 K", "their mean participation ratio at Γ", "per cent of the infrared intensity at Γ, by the Born charges of cell 3"], "by_wavenumber_per_cm": {"0 to 100": [2.0, 2.213, 12.9, 0.21, 0.1], "100 to 200": [12.8, 0.75, 27.2, 0.37, 0.8], "200 to 300": [14.9, 0.619, 24.3, 0.49, 1.4], "300 to 400": [17.0, 0.48, 19.3, 0.48, 2.8], "400 to 500": [15.1, 0.299, 9.3, 0.39, 6.4], "500 to 600": [8.9, 0.239, 3.7, 0.3, 5.1], "600 to 700": [5.6, 0.155, 1.2, 0.21, 9.6], "700 to 800": [7.4, 0.076, 0.6, 0.12, 19.4], "800 to 900": [9.2, 0.131, 1.0, 0.18, 38.3], "900 to 1000": [5.6, 0.131, 0.5, 0.14, 10.8], "1000 to 1100": [1.3, 0.054, 0.0, 0.07, 2.6], "1100 to 1200": [0.2, 0.013, 0.0, 0.02, 2.5], "1200 to 1300": [0.1, 0.0, 0.0, 0.02, 0.3]}}, "notes_on_the_results": {"remarks": ["The cells that count have small voids, as 3% of their volume lies over 2.5 Å from any atom."]}, "run_times": ["r²SCAN+rVV10 relaxation, perturbation theory and Allen–Feldman sums in our DFT code, 5 runs (100 atoms): 559 to 675 s each on 16 vCPUs (AMD EPYC).", "r²SCAN+rVV10 relaxation, perturbation theory with a field and Allen–Feldman sums in our DFT code, 2 runs (100 atoms): 754 to 803 s each on 16 vCPUs (AMD EPYC)."]}